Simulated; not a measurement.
{"what": "The least recoil energy that knocks SiF₃ off a surface, as in sputtering and in the ion step of plasma atomic layer etching", "surface": "bare Si(100), with buckled dimers (p(2×2)), then modified (added F: 16 in the cell, or 13.5 per nm²)", "kick": "It's given to the group SiF₃, led by its Si, along the outward normal. All its atoms get the same velocity, whereas a real collision usually hits one. Of a recoil of the Si alone, only 33% would be the motion of the group as a whole, so its threshold could be quite different.", "series": "Other records change the material, its ending, the modifier, its coverage, the kicked atoms or the angle.", "method": "Born–Oppenheimer molecular dynamics in plane-wave PAW DFT, with r²SCAN in VASP, a cutoff of 400 eV and no dipole correction. It has a shifted 2×2 mesh, Gaussian smearing of 0.08 eV, whose free energy it follows, and the PAW files F, H and Si.", "search": "The kicked atoms are given one common velocity, and the rest start still, at 0 K. Velocity Verlet moves them on VASP's forces, with no thermostat and a time step that keeps each move under about 0.1 Å. As bonds stretch, the electrons are solved again from spin-polarised starts, and a lower state is taken. A trial near the threshold then goes back to about where that state became the lower. The energy that it still gains is added to the outward motion of the kicked atoms and their ligands. A trial ends once the leading atom has turned back, or has come clear, with whatever it carries, by 2.5 Å more than the covalent radii's sum and at least 4 Å, or by 0.8 Å less once it's over the whole slab and pulled by under 0.2 eV/Å. One that does neither in 1.6 ps or 700 steps, or that nears the slab's next image, counts as not leaving. One that is clear counts as leaving if it has energy to spare. That is its kinetic energy along the normal, less the binding that remains and the numerical drift of the total energy, of which a hot molecule, or one with atoms that weren't kicked, is charged only its rise's share. The binding comes from the slab and the fragment calculated apart, each neutral and as it stands. Kicks are tried until one that takes it off and one that doesn't lie within 6%. That assumes that a stronger kick never does less, which can fail where the atom runs into others or can take them with it. Where that seemed likely, a weaker kick was tried too.", "limits": "This is one site and one direction, and counts only the first flight. What leaves is taken to be neutral, and the electrons stay in their lowest state that was found. Their total spin is free to change, which a real flight may be too quick for, and would then cost more. There are no vibrations, which would spread the threshold, and no spin–orbit coupling, which would lower it for a heavy open-shell atom. It isn't the ion energy at which sputtering begins, since an ion passes on only part of its energy, and that has to be turned outwards.", "check_against_measurements": "Three thresholds in r²SCAN were checked against electron-beam damage. A threshold's largest part is the energy to free an atom, which was checked by 24 elements' cohesive energies, without zero-point or spin–orbit terms. In r²SCAN those are a mean of 0.36 eV (6%) off, and the differences between elements 0.51 eV (25%), of which 94% have the right sign. The three thresholds meet the marks that were set beforehand, but those differences miss theirs, of 20%, so a comparison between elemental solids is rough. Si's own cohesive energy is 4.67 eV, 0.2% over its sublimation enthalpy at 298 K (CODATA, 1989). Its bonds to other elements weren't checked.", "slab": "F₁₆H₁₆Si₅₆, over 118 Å². The slab was cut from the bulk crystal, with 7 atomic layers and an H-capped back. The lowest 2 layers and their H are held. Of the surface before its modification: The p(2×2) buckling stands in for the real face's closely related c(4×2). The modified layer is the lowest, in r²SCAN+rVV10 in our DFT code, of those that learned potentials proposed after 15,369 trial structures. A plasma leaves a layer that is less ordered, and often thicker. Its lattice is r²SCAN+rVV10's, from our DFT code. Its free atoms were relaxed in r²SCAN in VASP, to a largest force of 0.03 eV/Å.", "threshold_in_r²SCAN": {"between_eV": [4.611, 4.865], "found": "where the spare energy vanishes, by interpolation", "the_Si_leaves_just_above_it_as": "SiF₃", "ratio_to_the_frozen_removal_energy": 1.53}, "the_kicked_atoms": {"about": "In r²SCAN, before the kick. Bonds are judged by distance, up to 1.25 times the covalent radii's sum, but none is counted between a compound's cations, and only one for an H on a non-metal. Bader's charges scatter by about 0.1 e between like atoms, and divide a bond between the host's own atoms unreliably.", "kicked_mass_Da": 85.1, "depth_of_the_Si_under_the_highest_atom_Å": 1.24, "bonds_to_the_rest_Å": {"Si–Si": [2.32]}, "bonds_within_the_group_Å": {"Si–F": [1.57, 1.58, 1.6]}, "Bader_charges_e": {"the_kicked_Si": 2.19, "the_whole_group": -0.32, "mean_of_the_atoms_that_hold_it": {"Si": 0.26}}, "the_slab's_gap_on_these_k_points_eV": 1.86}, "frozen_removal_energy": {"about": "The energy to take the kicked atoms far away with every atom frozen, theirs and the slab's, as single points on the r²SCAN structure. The slab and the free atoms are each neutral, and each the lowest that a few starting spins led to. The other methods start from r²SCAN's electronic states, and only rVV10 has long-range dispersion. Nothing relaxes, so it's more than a desorption energy.", "eV": {"r²SCAN": 3.08, "r²SCAN+rVV10": 3.4, "PBEsol": 3.03, "RPBE": 2.25, "HSE06": 2.88}, "the_methods": "agree that it costs energy", "spread_eV": 1.15, "spread_%_of_r²SCAN's": 37.4, "moments_in_r²SCAN_μB": {"free SiF₃": 1, "the slab that is left": 1.0}}, "trials_in_r²SCAN": [{"kick_eV": 4.611, "outcome": "SiF₃ comes clear, but would fall back", "after_fs": 563, "steps_calculated": 179, "highest_rise_of_the_group's_centre_Å": 4.55, "binding_that_remains_eV": 0.03, "spare_eV": -0.09, "gained_by_changes_of_spin_state_eV": 0.04, "drift_of_the_total_energy_%_of_the_kick": 5.6}, {"kick_eV": 4.865, "outcome": "SiF₃ leaves", "after_fs": 294, "steps_calculated": 95, "highest_rise_of_the_group's_centre_Å": 3.73, "kinetic_energy_along_the_normal_eV": 0.24, "binding_that_remains_eV": 0.03, "spare_eV": 0.15, "gained_by_changes_of_spin_state_eV": 0.04, "drift_of_the_total_energy_%_of_the_kick": 2.4}], "the_slowest_flight_that_left": {"about": "In r²SCAN, after the kick of 4.865 eV. The rise, the kinetic energy and the pull are along the normal, for the centre of mass of the kicked atoms with any ligands that hung on them, less any that have broken away. Their moment is that within the PAW spheres, which hold only part of it.", "columns": ["fs", "rise_Å", "kinetic_energy_eV", "the_cell's_potential_energy_eV", "pull_back_eV_per_Å", "moment_μB"], "rows": [[16.03, 0.52, 4.14, 0.65, 2.19, 0.0], [35.89, 1.07, 2.86, 1.61, 2.27, 0.0], [55.22, 1.52, 1.88, 2.42, 2.11, 0.0], [84.64, 2.03, 0.89, 3.39, 1.72, 0.0], [130.41, 2.52, 0.32, 3.78, 0.52, 0.39], [195.79, 3.02, 0.23, 3.73, -0.02, 0.47], [264.44, 3.52, 0.24, 3.47, -0.03, 0.46]], "hardest_pull_eV_per_Å": 2.34, "at_a_rise_of_Å": 0.76, "as_SiF₃_comes_clear": {"angle_from_the_normal_deg": 41, "kinetic_energy_of_its_sideways_motion_eV": 0.18, "kinetic_energy_of_its_rotation_and_vibration_eV": 0.16, "kinetic_energy_of_the_slab_eV": 1.06, "largest_move_of_an_atom_of_the_slab_Å": 0.49}}, "tests_of_the_method": {"The frozen removal energy in r²SCAN on a Γ-centred 3×3 mesh": {"eV": 3.08, "difference_eV": 0.0, "difference_%": 0.0}}, "structure": {"about": "In Å, with atoms counted from 0.", "cell": [[10.872, 0.0, 0.0], [0.0, 10.872, 0.0], [0.0, 0.0, 24.9]], "symbols": ["Si", "Si", "Si", "Si", "Si", "Si", "Si", "Si", "Si", "Si", "Si", "Si", "Si", "Si", "Si", "Si", "H", "H", "H", "H", "H", "H", "H", "H", "H", "H", "H", "H", "H", "H", "H", "H", "Si", "Si", "Si", "Si", "Si", "Si", "Si", "Si", "Si", "Si", "Si", "Si", "Si", "Si", "Si", "Si", "Si", "Si", "Si", "Si", "F", "F", "Si", "Si", "Si", "Si", "Si", "Si", "Si", "Si", "Si", "Si", "Si", "Si", "Si", "Si", "Si", "Si", "Si", "Si", "Si", "Si", "F", "F", "F", "F", "F", "F", "F", "F", "F", "F", "F", "F", "F", "F"], "positions": [[5.436, 5.436, 2.928], [8.154, 8.154, 2.928], [5.436, 0.0, 2.928], [8.154, 2.718, 2.928], [0.0, 5.436, 2.928], [2.718, 8.154, 2.928], [0.0, 0.0, 2.928], [2.718, 2.718, 2.928], [9.513, 6.795, 4.287], [1.359, 9.513, 4.287], [9.513, 1.359, 4.287], [1.359, 4.077, 4.287], [4.077, 6.795, 4.287], [6.795, 9.513, 4.287], [4.077, 1.359, 4.287], [6.795, 4.077, 4.287], [4.622, 4.638, 2.007], [6.25, 6.233, 2.007], [7.356, 7.339, 2.007], [8.951, 8.968, 2.007], [4.644, 10.056, 2.0], [6.227, 0.815, 2.0], [7.338, 1.927, 2.0], [8.969, 3.509, 2.0], [0.791, 6.251, 2.0], [10.08, 4.62, 2.0], [3.533, 8.945, 2.0], [1.903, 7.362, 2.0], [0.814, 0.798, 2.007], [10.057, 10.074, 2.007], [1.92, 1.904, 2.007], [3.515, 3.532, 2.007], [8.153, 5.433, 5.7], [0.01, 8.148, 5.564], [8.15, 0.001, 5.634], [10.861, 2.729, 5.652], [1.323, 6.832, 6.943], [4.081, 9.477, 7.109], [1.344, 1.396, 7.029], [4.117, 4.062, 6.924], [0.073, 5.472, 8.381], [2.618, 8.11, 8.421], [-0.026, -0.035, 8.3], [2.773, 2.764, 8.323], [3.59, 6.295, 9.605], [7.395, 9.987, 9.564], [4.069, 1.333, 9.663], [6.764, 4.003, 9.755], [0.944, 4.182, 11.661], [3.984, 7.323, 11.654], [2.373, 0.285, 10.872], [5.247, 2.768, 11.051], [2.773, 0.0, 12.384], [4.672, 6.549, 12.841], [13.601, -0.001, 5.701], [5.446, 2.706, 5.59], [13.588, -5.428, 5.637], [16.29, -2.717, 5.669], [6.768, 1.37, 6.971], [9.538, 4.062, 7.081], [6.765, -4.06, 7.056], [9.553, -1.39, 6.899], [5.511, -0.009, 8.415], [8.126, 2.667, 8.385], [5.401, -5.492, 8.378], [8.226, -2.696, 8.308], [9.096, 0.876, 9.561], [12.775, 4.562, 9.588], [9.545, -4.061, 9.726], [12.056, -1.402, 9.778], [8.223, -1.191, 11.719], [9.151, 0.901, 11.943], [7.9, -5.203, 10.927], [10.306, -2.329, 11.12], [8.388, 2.15, 12.562], [7.566, -2.052, 12.897], [2.577, -3.06, 12.203], [1.675, 3.384, 12.805], [6.766, -4.062, 11.111], [5.848, 1.916, 12.254], [4.783, 8.672, 11.362], [10.519, 0.817, 12.758], [10.809, -2.699, 12.597], [8.337, -5.603, 12.401], [0.601, 5.604, 12.272], [4.257, 3.839, 11.724], [12.183, 1.511, 10.895], [-0.474, 3.504, 11.373]], "held_atoms": [0, 1, 2, 3, 4, 5, 6, 7, 8, 9, 10, 11, 12, 13, 14, 15, 16, 17, 18, 19, 20, 21, 22, 23, 24, 25, 26, 27, 28, 29, 30, 31], "kicked_atoms": [48, 77, 84, 87], "direction_of_the_kick": [0, 0, 1], "moves_of_over_0.2_Å_by_the_end_of_the_trial_at_4.865_eV": {"Si 48": [0.94, 0.69, 3.86], "Si 49": [-0.14, -0.17, -0.07], "F 53": [-0.09, -0.25, -0.16], "F 75": [-0.09, 0.25, 0.09], "F 76": [-0.17, -0.32, -0.04], "F 77": [1.16, 0.52, 1.91], "F 78": [0.19, 0.08, 0.07], "F 79": [0.22, -0.26, -0.34], "F 80": [-0.19, -0.14, -0.06], "F 82": [-0.1, -0.33, -0.09], "F 83": [0.22, -0.11, -0.09], "F 84": [2.18, 0.51, 3.66], "F 85": [0.15, -0.15, 0.21], "F 86": [0.08, 0.15, 0.26], "F 87": [2.03, 0.54, 5.45]}}, "run_times": ["r²SCAN relaxation in VASP (88 atoms): 790 s on 32 vCPUs (AMD EPYC).", "single point in VASP (r²SCAN), 6 runs (84 to 88 atoms): 76 to 376 s each on 32 vCPUs (AMD EPYC, Intel Xeon).", "single points of a free atom or molecule in VASP, in several spin states (r²SCAN), 3 runs (4 atoms): 42 to 55 s each on 16 vCPUs (AMD EPYC).", "a leg of a r²SCAN trajectory in VASP, 10 runs (88 atoms): 1,363 to 4,688 s each on 32 vCPUs (AMD EPYC, Intel Xeon).", "single points in VASP (r²SCAN, r²SCAN+rVV10, PBEsol, RPBE), 2 runs (84 to 88 atoms): 207 to 779 s each on 32 vCPUs (AMD EPYC, Intel Xeon).", "single points of a free atom or molecule in VASP, in several spin states (r²SCAN, r²SCAN+rVV10, PBEsol, RPBE) (4 atoms): 217 s on 16 vCPUs (Intel Xeon).", "r²SCAN single point in VASP, with Bader's charges by critic2 (88 atoms): 437 s on 32 vCPUs (AMD EPYC).", "single points in VASP (r²SCAN, HSE06), 2 runs (84 to 88 atoms): 935 to 1,934 s each on 32 vCPUs (AMD EPYC).", "single points of a free atom or molecule in VASP, in several spin states (r²SCAN, HSE06) (4 atoms): 119 s on 16 vCPUs (Intel Xeon)."]}